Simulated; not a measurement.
{"formula": "C9H10", "space_group": "P2_1/c", "property": "spin–orbit splittings at the band edges", "method": {"name": "r²SCAN with spin–orbit coupling", "program": "dft", "known_error": "In our tests on 11 semiconductors with no atom heavier than tellurium, r²SCAN's split-off energies were typically 5% under the measured ones (in Carrier and Wei, arXiv:cond-mat/0403409), while its gaps are usually too narrow, and its spin splittings have had only one test against measurement (Sakano et al., arXiv:1205.3005)."}, "notes": ["The bands, and so the gap, were made self-consistent with spin–orbit coupling, with no atom moved.", "The crystal has an inversion, which with time reversal keeps every level twofold, so no band's spins are split.", "Coordinates of k are in the reciprocal axes of the conventional cell.", "The remaining notes are on the crystal's structure and ground state.", "In a crystal of molecules, the gap in r²SCAN+rVV10 was typically 35 to 45% narrower than by G₀W₀ in our tests."], "structure": {"cell": {"a": 5.512, "b": 7.735, "c": 16.06, "beta": 106.83}, "sites": [["C", "4e", 0.0127, 0.1585, 0.0997], ["C", "4e", 0.0559, 0.2353, 0.2488], ["C", "4e", 0.0824, 0.7379, 0.3387], ["C", "4e", 0.2476, 0.0767, 0.1266], ["C", "4e", 0.2925, 0.1532, 0.2769], ["C", "4e", 0.3279, 0.2492, 0.4315], ["C", "4e", 0.3459, 0.5632, 0.0989], ["C", "4e", 0.3857, 0.0743, 0.2137], ["C", "4e", 0.4367, 0.1509, 0.3702], ["H", "4e", -0.0233, 0.2014, 0.7952], ["H", "4e", 0.0929, 0.6614, 0.4687], ["H", "4e", 0.1409, 0.1996, 0.4303], ["H", "4e", 0.2642, 0.6967, 0.8582], ["H", "4e", 0.2487, 0.5631, 0.0298], ["H", "4e", 0.2607, 0.4872, 0.1396], ["H", "4e", 0.3248, 0.0152, 0.0792], ["H", "4e", 0.2998, 0.1142, 0.9135], ["H", "4e", 0.4505, 0.2393, 0.4981], ["H", "4e", 0.4313, 0.5109, 0.2677]], "relaxed_in": "r²SCAN+rVV10", "starting_structure": "a measured one from the Crystallography Open Database"}, "values": {"r²SCAN_gap_without_the_coupling_eV": 3.31, "r²SCAN_gap_with_the_coupling_eV": 3.31, "valence_top_at": "near k = (0.46, 0, −0.5)", "conduction_bottom_at": "near k = (0.44, 0, 0)", "valence_spin_splitting_meV": 0, "valence_spin_splitting_coefficient_α_eV_Å": 0, "conduction_spin_splitting_meV": 0, "conduction_spin_splitting_coefficient_α_eV_Å": 0}, "ground_state": {"method": "r²SCAN+rVV10", "program": "dft", "energy_above_hull_meV_per_atom": 142, "magnetic_order": "none"}, "notes_on_the_results": {"notes": ["Without the coupling, neither edge is a threefold level that lies clear of the other bands, so no split-off energy is given.", "The remaining notes are on the crystal's structure and ground state.", "Its volume ends 9% smaller than in the measured structure from which it began. The calculation leaves out thermal and zero-point expansion."]}, "run_times": {"this_property": ["r²SCAN single point, 2 runs (76 atoms): 19 s (16 k-points) and 25 s (60 k-points) on 16 vCPUs (Intel Xeon).", "r²SCAN single point with band energies, 3 runs (76 atoms, 16 k-points): from 19 s (bands at 10 k-points) to 39 s (bands at 42 k-points) on 16 vCPUs (Intel Xeon), summing to 79 s.", "r²SCAN+SOC single point with band energies (76 atoms, 16 k-points, with a search for the band edges over many further k-points): 20 s on 16 vCPUs (Intel Xeon).", "Together these used 38 vCPU-minutes."]}}